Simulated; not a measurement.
{"formula": "FeZnGe4", "space_group": "I4/mcm", "property": "altermagnetism and spin splitting", "method": {"name": "r²SCAN", "program": "dft", "known_error": "Its classing of a given order agreed with a second analysis for all 137 antiferromagnets in our tests, so it is as sure as the calculated order and structure."}, "notes": ["In the calculated order, spins are opposed in all of the Fe–Fe pairs at 4.30 Å and in none at 5.02 Å. The real crystal's pattern can be another.", "The remaining notes are on the crystal's structure and ground state.", "r²SCAN puts the magnetic metals Cr, Fe and Co too low in energy beside many of their compounds, so one that has been made can seem unstable, most of all where that element is among its competing phases.", "r²SCAN can give a metal moments that are too large, or that the real one lacks, and can choose the wrong order."], "structure": {"cell": {"a": 6.084, "c": 10.035}, "sites": [["Fe", "4a", 0, 0, 0.25], ["Zn", "4c", 0, 0, 0], ["Ge", "16l", 0.1509, 0.6509, 0.1404]], "relaxed_in": "r²SCAN", "starting_structure": "a calculated one from the Alexandria database"}, "values": {"is_altermagnet": false, "largest_spin_moment_within_a_sphere_μB": 1.19}, "ground_state": {"method": "r²SCAN", "program": "dft", "energy_above_hull_meV_per_atom": 191, "magnetic_order": "antiferromagnetic"}, "notes_on_the_results": {"notes": ["It isn't an altermagnet, since a translation takes one spin's atoms to the other's, which makes the two spins' bands the same at every k-point. None of the orders that were searched is one."]}}